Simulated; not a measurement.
{"formula": "PbHgNpBr6", "space_group": "P-31c", "property": "Mössbauer parameters", "of": {"nucleus": "237Np"}, "method": {"name": "r²SCAN+rVV10", "program": "dft", "known_error": "In our tests its isomer shifts missed 6 measured ones by 6 mm/s on average, of a range of 92."}, "notes": ["The parameters are for atoms at rest. They are calculated with harder PAW data than usual. Velocities are for the γ ray of 59.54 keV. The coupling is eQVzz, for the ground level's tabulated quadrupole moment Q of +3886 mb (Stone, IAEA, INDC(NDS)-0833, 2021).", "The isomer shift is against NpAl₂, from the density at the nucleus by a straight line that is fitted to the measured shifts of 6 sites. So few sites, of which only one is in a metal, make the known error itself unsure. The one of Np(VI) was missed by 16 mm/s when it was left out of the fit. We haven't compared this nucleus's calculated couplings with measured ones.", "Spin–orbit coupling is left out, which can move the gradients at and beside Pb, Hg and Np. In our tests it moved some heavy elements' by next to nothing, and Bi's in Bi₂Se₃ by over half.", "The gradients are those of the magnetic state, whose order, uneven filling of the orbitals or slight distortion can give a site a gradient or an asymmetry that the structure's symmetry forbids.", "The remaining notes are on the crystal's structure and ground state.", "A partly filled 5f shell has several states in r²SCAN, and a calculation can end in one that is up to 0.1 eV per atom above the lowest, with another gap and another ranking of the magnetic orders.", "The ground state's moments on neptunium are the spins alone, without the orbital moments that spin–orbit coupling brings. The real moments on neptunium, and their order, may be quite different, or they may vanish.", "r²SCAN puts the filled 5f levels of neptunium too high and the empty ones too low, so the real gap may be much wider than r²SCAN's, as it was by 1.5 to 2 eV in our tests of three dioxides.", "r²SCAN+rVV10 can choose the wrong magnetic order, or give one to a crystal that really has none."], "caution": "The crystal's structure or ground state is in some doubt; see the notes after the results.", "structure": {"cell": {"a": 7.612, "c": 14.004}, "sites": [["Pb", "2c", "1/3", "2/3", 0.25], ["Hg", "2b", 0, 0, 0], ["Np", "2d", "2/3", "1/3", 0.25], ["Br", "12i", 0.0243, 0.3849, 0.6339]], "relaxed_in": "r²SCAN+rVV10", "starting_structure": "a calculated one from the Alexandria database"}, "values": {"sites": {"Np": {"isomer_shift_mm_per_s": 1, "quadrupole_coupling_mm_per_s": null}}}, "ground_state": {"method": "r²SCAN+rVV10", "program": "dft", "energy_above_hull_meV_per_atom": 154, "magnetic_order": "antiferromagnetic", "kind_of_order_is_decided_in_this_method": false}, "notes_on_the_results": {"notes": ["At Np the calculation gives a quadrupole coupling eQVzz of −9.94 mm/s, from Vzz = −5.08 along c and η = 0, with Vzz in 10²¹ V/m².", "No quadrupole coupling is given as a value, since the f shell may be partly filled, and this calculation can't be relied on for which of its orbitals are filled.", "No hyperfine field is given, since at Np it usually comes mostly from the 5f electrons' orbital moment, which needs spin–orbit coupling.", "The remaining notes are on the crystal's structure and ground state.", "The crystal's relaxation moved far from the starting structure.", "The crystal's strongest bonds, judged by their lengths, formed layers before its relaxation, and now form a three-dimensional network.", "The magnetic order is undecided, since the lowest states are too close to rank with confidence. The spins lie 7.6 Å or more apart and hardly couple, so they would be paramagnetic at all but the lowest temperatures.", "The gap depends on the order: in r²SCAN+rVV10 and on the same k-points, another state, with a net moment of 3.0 μB per formula unit, has a gap that is 0.06 eV narrower."]}, "run_times": {"this_property": ["r²SCAN+rVV10 single point with electric field gradients (18 atoms, 75 k-points, spin-polarised, 800 eV cutoff): 11 min on 16 vCPUs (Intel Xeon)."]}}